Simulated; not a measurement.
{"formula": "Ta10Ga6B", "space_group": "P-31m", "property": "electric field gradients and quadrupole couplings", "method": {"name": "r²SCAN", "program": "dft", "known_error": "In our tests on 74 crystals, 83 quadrupole couplings of various elements lay typically 10% from the measured ones, and within 25% four times in five, though small ones can be far off."}, "notes": ["The gradients are for atoms at rest. Vzz is the tensor's principal value of largest size. A coupling is the size of eQVzz/h, for the isotope's tabulated quadrupole moment Q (Stone, IAEA, INDC(NDS)-0833, 2021). A site's number counts its element's sites in the structure's order.", "Spin–orbit coupling is left out, which can move the gradients at and beside Ta. In our tests it moved some heavy elements' by next to nothing, and Bi's in Bi₂Se₃ by over half."], "caution": "Some of these results are doubtful; see the notes after them.", "values": {"sites": {"Ta1": {"Vzz_1e21_V_per_m2": -17.1, "asymmetry": 0.0, "isotope": "181Ta", "quadrupole_coupling_size_MHz": 1308, "highest_NQR_line_MHz": 280}, "Ta2": {"Vzz_1e21_V_per_m2": -15.1, "asymmetry": 0.0, "isotope": "181Ta", "quadrupole_coupling_size_MHz": 1161, "highest_NQR_line_MHz": 249}, "Ta3": {"Vzz_1e21_V_per_m2": 9.25, "asymmetry": 0.69, "isotope": "181Ta", "quadrupole_coupling_size_MHz": 709, "highest_NQR_line_MHz": 144}, "Ga": {"Vzz_1e21_V_per_m2": -6.3, "asymmetry": 0.96, "Vzz_axis": "at right angles to c", "isotope": "69Ga", "quadrupole_coupling_size_MHz": 26.0, "highest_NQR_line_MHz": 14.9}, "B": {"Vzz_1e21_V_per_m2": -0.24, "asymmetry": 0.0, "isotope": "11B", "quadrupole_coupling_size_MHz": 0.233, "highest_NQR_line_MHz": 0.116}}}, "structure": {"cell": {"a": 7.698, "c": 5.283}, "sites": [["Ta", "2c", "1/3", "2/3", 0], ["Ta", "2d", "1/3", "2/3", 0.5], ["Ta", "6k", 0.243, 0, 0.2558], ["Ga", "6k", 0.3982, 0, 0.751], ["B", "1a", 0, 0, 0]], "relaxed_in": "r²SCAN", "starting_structure": "a guess, made by putting other elements into another crystal's structure, and relaxing or resizing it with learned potentials"}, "ground_state": {"method": "r²SCAN", "program": "dft", "energy_above_hull_meV_per_atom": 8, "magnetic_order": "none"}, "notes_on_the_results": {"notes": ["By Löwdin's projections, Ga's p orbital along the axis of Vzz holds 0.94 electrons, and the two across it 0.84 each on average. These counts move charge from anions to cations, so they compare only between sites with like neighbours, and to about 0.03 electron. In our tests an imbalance of under 0.2 electron followed the gradient poorly.", "At Ta1, Ta2, Ta3 and B, a coarser mesh of k-points may change the gradient by up to a quarter, or by 0.04 × 10²¹ V/m² where it is small.", "Where the asymmetry is near 1, Vzz's sign and axis say little."]}, "run_times": {"this_property": ["r²SCAN single point with electric field gradients, 2 runs (17 atoms): 14 s (490 k-points) and 16 s (768 k-points) on 16 vCPUs (AMD EPYC).", "r²SCAN single point (17 atoms, 490 k-points): 23 s on 16 vCPUs (AMD EPYC).", "Together these used 14 vCPU-minutes."]}}